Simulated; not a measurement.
{"formula": "NbRh2Pt6", "space_group": "C2/m", "property": "electric field gradients and quadrupole couplings", "method": {"name": "r²SCAN", "program": "dft", "known_error": "These runs use the DFT code's usual PAW data, as the ground state did."}, "notes": ["The gradients are for atoms at rest. Vzz is the tensor's principal value of largest size. A coupling is the size of eQVzz/h, for the isotope's tabulated quadrupole moment Q (Stone, IAEA, INDC(NDS)-0833, 2021). A site's number counts its element's sites in the structure's order.", "Spin–orbit coupling is left out, which can move the gradients at and beside Pt. In our tests it moved some heavy elements' by next to nothing, and Bi's in Bi₂Se₃ by over half.", "The gradients are those of the magnetic state, whose order, uneven filling of the orbitals or slight distortion can give a site a gradient or an asymmetry that the structure's symmetry forbids. Where it makes a site's atoms differ, the largest is given. An NQR line leaves out the hyperfine field of that order, which would split it."], "caution": "Some of these results are doubtful; see the notes after them.", "values": {"sites": {"Nb": {"Vzz_1e21_V_per_m2": 0.58, "asymmetry": 0.86, "isotope": "93Nb", "quadrupole_coupling_size_MHz": 4.5, "highest_NQR_line_MHz": 0.703}, "Rh": {"Vzz_1e21_V_per_m2": 1.75, "asymmetry": 0.38}, "Pt1": {"Vzz_1e21_V_per_m2": 4.35, "asymmetry": 0.32, "Vzz_axis": "along its bonds to Nb and Pt"}, "Pt2": {"Vzz_1e21_V_per_m2": -1.2, "asymmetry": 0.66, "Vzz_axis": "at 28° to its shortest bond (to Rh)"}, "Pt3": {"Vzz_1e21_V_per_m2": 2.78, "asymmetry": 0.26, "Vzz_axis": "at 51° to its shortest bond (to Pt)"}}}, "structure": {"cell": {"a": 8.842, "b": 3.895, "c": 8.337, "beta": 108.64}, "sites": [["Nb", "2a", 0, 0, 0], ["Rh", "4i", 0.3413, 0, 0.7829], ["Pt", "4i", 0.004, 0, 0.6745], ["Pt", "4i", 0.3321, 0, 0.1097], ["Pt", "4i", 0.3349, 0, 0.4496]], "relaxed_in": "r²SCAN", "starting_structure": "a calculated one from the Alexandria database"}, "ground_state": {"method": "r²SCAN", "program": "dft", "energy_above_hull_meV_per_atom": 62, "magnetic_order": "ferromagnetic", "kind_of_order_is_decided_in_this_method": false}, "notes_on_the_results": {"notes": ["By Löwdin's projections in the DFT code, Pt1's d orbitals hold 8.90 electrons, and dxy + dx²−y² − (dxz + dyz)/2 − dz² is 0.00, with z along the axis of Vzz; Pt2's d orbitals hold 8.87 electrons, and dxy + dx²−y² − (dxz + dyz)/2 − dz² is +0.02, with z along the axis of Vzz; Pt3's d orbitals hold 8.96 electrons, and dxy + dx²−y² − (dxz + dyz)/2 − dz² is +0.06, with z along the axis of Vzz. These counts move charge from anions to cations, so they compare only between sites with like neighbours, and to about 0.03 electron. A positive imbalance makes Vzz more positive, but uneven p orbitals, which aren't counted, often outweigh it.", "The gradient at Pt1, Pt2 and Pt3 is what is left of large parts that cancel.", "At Nb and Rh, a coarser mesh of k-points may change the gradient by up to a quarter, or by 0.04 × 10²¹ V/m² where it is small.", "We haven't compared a gradient at Pt1, Pt2 and Pt3 with measurement, so the known error doesn't cover it.", "Where the asymmetry is near 1, Vzz's sign and axis say little.", "The remaining notes are on the crystal's structure and ground state.", "The crystal lies 62 meV per atom above another structure of this formula, one from Alexandria in space group P4_2/mnm.", "The magnetic order is undecided, since the lowest states are too close to rank with confidence. DFT often gives a metal weak moments that the real one lacks, so this one's may not be real.", "We don't give the band gap with spin–orbit coupling, which is in doubt."]}, "run_times": {"this_property": ["r²SCAN single point with electric field gradients (9 atoms, 3,000 k-points, spin-polarised): 5.8 min on 16 vCPUs (Intel Xeon).", "r²SCAN single point with electric field gradients on a coarser k-mesh as a check (9 atoms, 1,512 k-points, spin-polarised): 2.8 min on 16 vCPUs (Intel Xeon).", "r²SCAN single point (9 atoms, 675 k-points, spin-polarised): 76 s on 16 vCPUs (Intel Xeon).", "Together these used 2.6 vCPU-hours."]}}